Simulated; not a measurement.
{"fragment": "CH3O", "formula": "CH3O", "covered_by": "C2H5*, 8 in the cell, or 5.9 a nm²", "face": "Ru(10-15)", "about": "Part of a network of reactions for the thermal atomic layer deposition of Ru on itself. The slab was cut from the crystal at rev-vdW-DF2's lattice (a = 2.711, c = 4.276 Å), and is 7.2 Å thick, with its lowest 50% of atoms held. It has narrow (0001) terraces, between steps of both close-packed sorts. In rev-vdW-DF2's tests of this slab with Cl, CO and an adatom, a finer k-mesh than the energies' moved an energy of adsorption by up to 0.01 eV (0.6%), a wider cell (where the site was the same) by 0.01 eV (0.6%), and more held layers by 0.13 eV (7.0%), where the percentages are of those energies' mean size.", "method": "Plane-wave PAW DFT in our DFT code. rev-vdW-DF2 made the structures and vibrations, from starts that learned potentials proposed, and r²SCAN+rVV10, optB88-vdW and RPBE are single points on those structures. optB88-vdW is close kin to rev-vdW-DF2, so their agreement shows little. RPBE has no dispersion, so it binds large fragments too weakly, to the slab and to each other. A star marks what is adsorbed. Energies are electronic, with no zero-point energy unless they say so. PET-MAD ran with D3 dispersion. The slab is Ru80, with its lowest 40 atoms held, in a cell of 1.35 nm² by 25 Å, with a dipole correction. Its k-mesh is 2×2 shifted for structures and 3×3 for energies, which are extrapolated from a Gaussian smearing of 0.2 eV. Each energy had a search for lower electronic states. rev-vdW-DF2's also tested for a magnet, and the other methods have spin only where it found one. In a bond or a structure the slab's atoms are marked (s) and the layer's (l), and z is from the slab's highest atom under the layer alone. Atoms count as bonded within 1.22 times the sum of their covalent radii plus 0.1 Å, and hollows of different stacking aren't told apart. Wavenumbers are with the slab held still, so by the reduced mass the stretch of a bond to one of its atoms is too low, by up to about half where that atom is much the lighter. The layer is held still too, so the stretch of a heavy atom's bond to one of its light atoms can be several times too low. The layer's copies are spectators, and whatever the equation names is added to them. Every structure has that same count, which stay whole on the slab but are arranged anew, and its energy is taken against the layer alone, as its own search arranged it, which needn't be the lowest way. What is added can squeeze the spectators into the rest of a small cell, which can cost more than on a wide face at this coverage. Only a metal atom that is added, bare or in a complex, may bond to spectators, and not if one of its ligands is their like. Any other bond to one counts as another species, and so as another step. Whether such a layer would form, or last at a process's temperature, isn't tested here.", "the_layer_alone_in_rev-vdW-DF2": {"copies_by_their_bonds": {"C to 2 Ru; H to 1 Ru": 3, "C to 1 Ru": 2, "C to 3 Ru; H to 1 Ru (×2)": 1, "C to 2 Ru": 1, "C to 3 Ru": 1}}, "known_errors": ["Against 9 binding energies of H, O and small molecules on Ru, Rh and Ir, derived from measurements, the mean absolute error was 0.33 eV (29% of the mean size) in rev-vdW-DF2, 0.49 (43%) in r²SCAN+rVV10, 0.33 (29%) in optB88-vdW and 0.29 (25%) in RPBE. In rev-vdW-DF2, all of them were too strong. RPBE's error is mostly that of NH₃ and two alkanes, which it binds too weakly or not at all. In rev-vdW-DF2, 7 differences between them of over 0.2 eV (0.61 on average) were 25% off, and 100% had the right sign. So rev-vdW-DF2 missed our pass mark (0.2 eV and 25%, with differences under 50% off and 85% right in sign). Trends between faces are barely tested. No measured case had a halogen, a precursor or a large ligand, or was on Mo or a compound.", "That check is of clean faces. Among spectators only two values were checked, water's binding among O on Ru and CO's barrier to burning among O on Rh (with 0.44 of a layer, against the measured 0.5), and the mean absolute error was 0.18 eV (20% of the mean size) in rev-vdW-DF2, 0.33 (37%) in r²SCAN+rVV10, 0.18 (21%) in optB88-vdW and 0.27 (30%) in RPBE. These are too few for a pass.", "A lower arrangement may exist. A fragment that is no step's reactant has seldom had such a start.", "Of 161 random states and tops on covered faces, a search twice as long from another seed found one lower by over 0.1 eV for 29 (18%), by 1.12 eV at most, and only a higher one for 25. It found one for 1 of the 2 that had none.", "In 14 random cases with no spin in the narrower cells, VASP's r²SCAN+rVV10 gave the saddles' heights over their two ends within 0.008 eV of this program's on average (1.0% of their mean size), and 0.04 eV at worst."], "search": "The learned potential PET-MAD relaxed 64 starts, and then 48 changes to the lowest. Some were set aside, as a spectator broke up (13 starts); it broke up (1 start). Another learned potential relaxed the lowest again. DFT relaxed 5 of the proposed structures.", "reaction": "CH4(g) + H2O(g) → CH3O* + 1.5 H2(g)", "its_energy_eV": {"covered": {"rev-vdW-DF2": 0.89, "r²SCAN+rVV10": 0.83, "optB88-vdW": 0.77, "RPBE": 2.29, "range": "1.52 eV, 127% of their mean size (0.12 eV without RPBE)", "signs": "agree"}, "clean": {"rev-vdW-DF2": -0.03, "r²SCAN+rVV10": -0.05, "optB88-vdW": -0.11, "RPBE": 0.65}}, "rise_from_the_clean_face_eV": {"rev-vdW-DF2": 0.92, "r²SCAN+rVV10": 0.88, "optB88-vdW": 0.88, "RPBE": 1.63, "range": "0.75 eV, 70% of their mean size (0.04 eV without RPBE)", "signs": "agree"}, "in_rev-vdW-DF2": {"bonded": "O to 2 Ru", "bonded_on_the_clean_face": "O to 2 Ru", "bonds_to_the_slab_Å": {"O5–Ru(s)": [2.08, 2.08]}, "own_bonds_Å": {"C1–H2": 1.1, "C1–H3": 1.1, "C1–H4": 1.11, "C1–O5": 1.42}, "bader_charge_e": -0.51, "bader_charges_e": {"C1": 0.47, "H2": 0.01, "H3": 0.0, "H4": 0.02, "O5": -1.01}, "work_function_eV": {"the_layer_alone": 3.86, "with_it": 3.79}, "wavenumbers_cm-1": "137 197 210 234 363 409 987 1111 1128 1390 1412 1417 2803 2917 2964", "to_the_nearest_spectators_Å": ["H2–H(l) 2.32", "H4–H(l) 2.45", "O5–C(l) 2.73"], "structure_Å": "C1 0.00 0.00 1.94; H2 -0.30 0.89 2.51; H3 0.08 -0.85 2.64; H4 -0.78 -0.24 1.18; O5 1.26 0.23 1.33; Ru(s) 1.66 1.71 -0.08; Ru(s) 1.98 -1.14 -0.06; H(l) -1.81 1.89 1.06; H(l) -2.98 -0.39 2.24; C(l) 2.50 -2.17 1.72"}, "run_times": ["a search for a fragment's layers with the learned potential PET-MAD (178 atoms): 8,970 s on 16 vCPUs (AMD EPYC).", "anneals by molecular dynamics, and relaxations with a learned potential, and not DFT (136 atoms): 132 s on one shared H100.", "relaxations with a learned potential, and not DFT, 2 runs (136 to 141 atoms): 2 to 3 s each on one shared H100.", "rev-vdW-DF2 relaxation of a slab in our DFT code, 10 runs (136 to 141 atoms): 197 to 469 s each on 16 vCPUs (AMD EPYC, Intel Xeon).", "rev-vdW-DF2 single point on a slab in our DFT code, with a search for lower electronic states, 3 runs (136 to 141 atoms): 41 to 1,341 s each on 16 vCPUs (AMD EPYC, Intel Xeon).", "a search for a fragment's poses with the learned potential PET-MAD (85 atoms): 176 s on 16 vCPUs (AMD EPYC).", "a search for a fragment's poses among spectators with the learned potential PET-MAD (141 atoms): 901 s on 16 vCPUs (Intel Xeon).", "r²SCAN+rVV10 single point on a slab in our DFT code, with a search for lower electronic states, 2 runs (136 to 141 atoms): 219 to 371 s each on 16 vCPUs (AMD EPYC, Intel Xeon).", "optB88-vdW single point on a slab in our DFT code, with a search for lower electronic states, 2 runs (136 to 141 atoms): 66 to 255 s each on 16 vCPUs (AMD EPYC, Intel Xeon).", "RPBE single point on a slab in our DFT code, with a search for lower electronic states, 2 runs (136 to 141 atoms): 74 to 96 s each on 16 vCPUs (AMD EPYC, Intel Xeon).", "rev-vdW-DF2 force constants of an adsorbate by finite differences in our DFT code (141 atoms): 707 s on 16 vCPUs (AMD EPYC)."]}